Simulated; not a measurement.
{"material": "amorphous SiO₂/largely crystalline HfO₂ with an oxide layer of 75% Ge and 25% Ce", "family": "dipole layers between amorphous silica and largely crystalline hafnia", "design": {"dopant": "Ge", "codopant": "Ce", "share": 25}, "added_cations_1e14_per_cm2": {"Ce": 1.81, "Ge": 5.44}, "method": "Learned potentials made this structure. NEP89 quenched the two films, and PET-MAD relaxed them, and then, with every mass set to 25 u, melted the middle of the stack at 5000 K, held it at 3200 K for 4.5 ps, cooled it to 1400 K in 9 ps and then to 100 K, and relaxed it. r²SCAN at 500 eV (PAW, Γ point, dipole correction) then relaxed it for up to 12 steps, towards 0.12 eV/Å. Atoms tagged 0 stayed where the potentials put them, and those tagged 2 moved as one body. The undoped stacks' and crystalline oxides' values were calculated beforehand in the DFT code, with the same PAW files. A threshold shift is the vacuum step of a blank, which is the same stack with a layer of HfO₂, less this stack's.", "check_against_measurements": "This method missed its check: for six elements, differences between mean shifts were 0.32 V off, where 0.25 was allowed and predicting no change gives 0.44. That supports a large change's direction, and not its size. The other quantities are unchecked. No measured shift was compared for Ce. No measured shift was compared for Ge.", "limits": "There is no silicon channel, gate metal or fixed charge, and the layer was put at the interface by hand. The potentials have no explicit long-range electrostatics. PET-MAD's energies favour large dipoles more than r²SCAN's do, so it probably exaggerates differences between layers. The slab's free faces can set its gap. The melt's height is fixed by an assumed volume for each oxide, which the added thickness mostly repeats.", "note": "This is one small glass. Its step scatters from glass to glass by 0.6 to 1.2 V, depending on the layer, so only the mean of many is a prediction. A state's shares are as the DFT code divides it among the atoms, and another division would give other shares.", "zero_of_the_shifts": "The blank only adds HfO₂ to HfO₂, which should shift nothing, yet its vacuum step lies 0.26 ± 0.05 V from that of the stack with no layer, for an unknown cause. So the zero of these shifts is unsure by about that much, and those from the blank were mostly more negative than the measured ones.", "threshold_shift_of_all_cells_V": {"mean": -0.281, "standard_error": 0.07, "cells": 121, "mean_from_the_stack_with_no_layer": -0.006}, "r2SCAN": {"vacuum_step_hafnia_less_silica_eV": -1.309, "slab_gap_eV": 0.947, "highest_filled_state_shares": {"O": 0.95, "Si": 0.0, "Hf": 0.05, "Ce": 0.0, "Ge": 0.0}, "lowest_empty_state_shares": {"O": 0.04, "Si": 0.0, "Hf": 0.0, "Ce": 0.96, "Ge": 0.0}, "threshold_shift_V": -0.314, "largest_force_left_eV_per_angstrom": 0.093, "dopants": {"Ce": {"effective_coordination_number": 3.86, "oxygen_bond_angstrom": 2.183, "share_of_its_oxygens_on_Si": 0.22, "share_of_its_oxygens_on_Hf": 0.67}, "Ge": {"effective_coordination_number": 4.13, "oxygen_bond_angstrom": 1.76, "share_of_its_oxygens_on_Si": 0.35, "share_of_its_oxygens_on_Hf": 0.57}}, "Si_O_Si_bridges": 42, "oxygens_on_one_Si": 12, "O_O_bonds": 0}, "structure_from_the_learned_potentials": {"cell_angstrom": [10.5, 10.5, 29.0], "elements": "O Si O Si O O O Si Si Si Si O O O O O O O Si O O O O O O O O Si Si O O O Si Si Si Si O O O O O Si O Si Si O O Si O O O Si Si Si O O Si O O O O O O O O O O Si Si O O Si O O O O Hf O Hf O Hf O O O O O O O Hf O O O O Hf O Hf Hf Hf Hf Hf O O O O O O O O Hf Hf O O O O O O O O Hf Hf O O Hf O Hf O O Hf O Hf O Hf O O Hf O Hf O Hf Hf O Hf O O O Ce O O O Ge O O O Ge Ge O O O O O Ge O Ge O O O Ce Ge", "tags": "111000110111011110001100110111010010110011110001111000000001000001000001122112111111121221121221221122221211112111222112122222222112112122121122111111111111111111111111", "positions_angstrom": [[8.054, 6.163, 12.584], [4.582, 0.997, 13.117], [6.886, 2.451, 9.928], [8.991, 2.382, 6.252], [5.299, 9.043, 7.151], [9.316, 6.219, 5.166], [2.996, 0.797, 12.759], [9.264, 0.719, 11.361], [4.609, 7.704, 7.734], [0.741, 5.44, 9.937], [6.829, 2.474, 11.545], [1.958, 9.682, 9.834], [9.418, 9.768, 7.514], [0.194, 5.107, 11.411], [7.387, 5.379, 9.926], [1.497, 6.895, 9.772], [4.106, 5.239, 9.65], [3.86, 3.095, 8.04], [1.38, 1.75, 6.611], [6.755, 5.609, 5.159], [10.472, 0.08, 14.657], [4.592, 7.722, 9.356], [10.026, 8.776, 5.165], [5.055, 3.831, 5.9], [6.867, 4.01, 12.082], [8.878, 0.836, 9.777], [8.08, 2.36, 7.606], [4.354, 6.607, 10.529], [5.145, 6.737, 14.727], [1.03, 8.253, 12.015], [10.437, 7.407, 7.364], [8.214, 1.762, 12.122], [5.292, 5.45, 5.832], [2.692, 6.386, 6.183], [2.507, 0.62, 9.254], [8.342, 5.941, 8.792], [5.655, 6.386, 11.456], [9.861, 5.54, 9.162], [0.071, 2.704, 6.524], [8.96, 0.892, 5.548], [1.763, 4.277, 9.454], [1.86, 1.627, 11.922], [9.694, 4.022, 13.833], [1.16, 8.377, 10.382], [9.948, 10.167, 6.015], [8.339, 5.241, 7.351], [8.464, 3.611, 5.333], [7.641, 1.46, 8.888], [9.017, 9.773, 12.042], [1.671, 3.014, 12.704], [5.457, 1.744, 11.962], [4.161, 2.634, 6.517], [5.199, 0.071, 7.666], [8.218, 5.172, 5.732], [0.951, 0.298, 6.013], [2.693, 2.35, 5.846], [10.4, 7.28, 5.733], [2.547, 5.174, 7.276], [3.906, 0.121, 8.644], [10.177, 8.686, 9.813], [8.208, 7.57, 8.633], [5.4, 6.366, 7.199], [3.919, 6.022, 5.149], [6.625, 0.3, 8.374], [1.715, 1.569, 8.174], [2.576, 1.669, 10.475], [4.995, 1.237, 6.54], [9.597, 8.398, 8.364], [3.162, 4.442, 8.604], [3.12, 7.67, 7.077], [1.366, 6.71, 5.331], [7.031, 5.559, 11.496], [5.25, 10.052, 13.356], [1.838, 9.704, 23.847], [1.839, 6.206, 23.851], [4.523, 1.656, 17.369], [10.371, 2.627, 18.333], [1.836, 2.704, 23.847], [2.565, 7.481, 16.194], [8.588, 9.654, 19.682], [2.382, 0.94, 19.961], [5.797, 6.57, 20.192], [1.317, 8.028, 14.461], [1.93, 6.263, 20.269], [1.42, 1.14, 18.248], [4.243, 4.456, 21.838], [3.377, 7.46, 18.29], [9.492, 4.462, 21.836], [2.989, 7.955, 23.423], [9.265, 4.07, 17.502], [1.364, 9.612, 20.304], [9.496, 7.954, 21.838], [3.618, 2.53, 19.723], [2.985, 0.955, 23.42], [6.764, 0.957, 22.034], [7.438, 8.064, 19.821], [0.403, 9.704, 22.318], [5.654, 6.206, 22.322], [2.704, 8.134, 20.075], [5.359, 10.113, 18.147], [9.489, 0.961, 21.835], [1.518, 4.456, 22.033], [9.529, 9.708, 23.786], [9.527, 2.709, 23.787], [6.251, 8.234, 18.161], [9.531, 6.206, 23.793], [9.628, 1.099, 17.029], [1.77, 5.576, 13.517], [7.716, 0.907, 20.042], [5.176, 6.401, 18.286], [6.768, 4.458, 22.032], [2.607, 0.716, 15.596], [1.476, 4.079, 18.246], [8.968, 2.286, 19.585], [4.239, 0.956, 21.837], [7.09, 6.206, 23.85], [4.28, 9.707, 23.795], [6.069, 9.733, 20.247], [7.743, 4.968, 14.27], [8.235, 0.957, 23.419], [3.329, 3.654, 15.972], [4.28, 6.204, 23.791], [8.239, 7.955, 23.422], [1.523, 7.956, 22.031], [2.985, 4.454, 23.421], [7.087, 2.708, 23.848], [6.77, 7.955, 22.033], [5.65, 2.707, 22.321], [7.089, 9.705, 23.848], [5.352, 3.042, 18.644], [8.173, 5.986, 15.891], [5.651, 9.705, 22.322], [1.06, 2.713, 20.27], [3.638, 9.99, 19.224], [0.4, 2.706, 22.318], [6.478, 4.74, 17.839], [8.237, 4.457, 23.421], [1.514, 0.955, 22.031], [0.987, 0.182, 16.518], [0.402, 6.207, 22.322], [4.118, 4.748, 18.801], [2.496, 4.306, 19.974], [4.245, 7.962, 21.84], [4.277, 2.706, 23.79], [0.646, 2.853, 16.065], [9.039, 1.894, 15.119], [5.759, 5.358, 14.232], [1.405, 8.862, 17.01], [4.802, 1.927, 14.428], [1.736, 4.149, 16.49], [8.374, 6.603, 18.775], [6.322, 7.834, 14.489], [6.677, 1.093, 18.326], [8.164, 5.374, 17.558], [2.221, 7.23, 13.066], [7.463, 3.117, 15.019], [4.633, 6.664, 16.281], [0.335, 1.053, 11.676], [5.216, 9.804, 16.167], [7.854, 10.149, 14.732], [6.204, 9.564, 14.756], [3.258, 7.1, 11.596], [0.633, 4.407, 12.924], [1.569, 5.85, 16.264], [6.209, 2.609, 20.306], [3.665, 7.345, 14.234], [9.714, 8.852, 13.76], [3.773, 1.954, 15.822]]}, "structure_after_r2SCAN": {"cell_angstrom": [10.5, 10.5, 29.0], "elements": "O Si O Si O O O Si Si Si Si O O O O O O O Si O O O O O O O O Si Si O O O Si Si Si Si O O O O O Si O Si Si O O Si O O O Si Si Si O O Si O O O O O O O O O O Si Si O O Si O O O O Hf O Hf O Hf O O O O O O O Hf O O O O Hf O Hf Hf Hf Hf Hf O O O O O O O O Hf Hf O O O O O O O O Hf Hf O O Hf O Hf O O Hf O Hf O Hf O O Hf O Hf O Hf Hf O Hf O O O Ce O O O Ge O O O Ge Ge O O O O O Ge O Ge O O O Ce Ge", "tags": "111000110111011110001100110111010010110011110001111000000001000001000001122112111111121221121221221122221211112111222112122222222112112122121122111111111111111111111111", "positions_angstrom": [[8.068, 6.163, 12.574], [4.612, 1.037, 13.15], [6.886, 2.451, 9.927], [8.991, 2.382, 6.252], [5.299, 9.043, 7.151], [9.316, 6.219, 5.166], [3.027, 0.821, 12.788], [9.285, 0.757, 11.365], [4.609, 7.704, 7.734], [0.742, 5.434, 9.938], [6.835, 2.486, 11.542], [1.951, 9.689, 9.839], [9.418, 9.768, 7.514], [0.192, 5.078, 11.409], [7.389, 5.373, 9.924], [1.502, 6.89, 9.802], [4.096, 5.25, 9.655], [3.86, 3.095, 8.04], [1.38, 1.75, 6.611], [6.755, 5.609, 5.159], [10.573, 0.14, 14.697], [4.604, 7.727, 9.353], [10.026, 8.776, 5.165], [5.055, 3.831, 5.9], [6.873, 4.018, 12.088], [8.891, 0.849, 9.781], [8.08, 2.36, 7.606], [4.366, 6.618, 10.529], [5.204, 6.788, 14.754], [1.052, 8.275, 12.028], [10.437, 7.407, 7.364], [8.224, 1.784, 12.12], [5.292, 5.45, 5.832], [2.692, 6.386, 6.183], [2.51, 0.623, 9.257], [8.342, 5.941, 8.792], [5.664, 6.384, 11.456], [9.861, 5.547, 9.169], [0.071, 2.704, 6.524], [8.96, 0.892, 5.548], [1.76, 4.272, 9.448], [1.893, 1.651, 11.941], [9.745, 4.07, 13.857], [1.161, 8.38, 10.388], [9.948, 10.167, 6.015], [8.339, 5.241, 7.351], [8.464, 3.611, 5.333], [7.644, 1.46, 8.889], [9.078, 9.812, 12.066], [1.722, 3.04, 12.73], [5.466, 1.768, 11.971], [4.161, 2.634, 6.517], [5.199, 0.071, 7.666], [8.218, 5.172, 5.732], [0.951, 0.298, 6.013], [2.693, 2.35, 5.846], [10.4, 7.28, 5.733], [2.547, 5.174, 7.276], [3.906, 0.121, 8.644], [10.177, 8.676, 9.817], [8.208, 7.57, 8.633], [5.4, 6.366, 7.199], [3.919, 6.022, 5.149], [6.625, 0.3, 8.374], [1.715, 1.569, 8.174], [2.589, 1.666, 10.484], [4.995, 1.237, 6.54], [9.597, 8.398, 8.364], [3.162, 4.442, 8.604], [3.12, 7.67, 7.077], [1.366, 6.71, 5.331], [7.038, 5.56, 11.492], [5.311, 10.107, 13.408], [1.966, 9.74, 23.902], [1.967, 6.242, 23.906], [4.64, 1.714, 17.403], [10.458, 2.666, 18.396], [1.965, 2.74, 23.902], [2.65, 7.524, 16.234], [8.688, 9.682, 19.73], [2.483, 0.977, 20.014], [5.901, 6.614, 20.232], [1.37, 8.074, 14.468], [2.016, 6.304, 20.321], [1.524, 1.187, 18.293], [4.372, 4.493, 21.892], [3.446, 7.498, 18.325], [9.621, 4.498, 21.891], [3.117, 7.991, 23.477], [9.32, 4.07, 17.524], [1.465, 9.646, 20.357], [9.625, 7.99, 21.893], [3.71, 2.568, 19.777], [3.114, 0.991, 23.474], [6.892, 0.993, 22.089], [7.544, 8.095, 19.863], [0.531, 9.74, 22.372], [5.782, 6.242, 22.376], [2.801, 8.171, 20.129], [5.466, 10.149, 18.199], [9.618, 0.997, 21.89], [1.646, 4.493, 22.088], [9.658, 9.744, 23.84], [9.656, 2.745, 23.842], [6.34, 8.271, 18.209], [9.659, 6.242, 23.848], [9.727, 1.157, 17.066], [1.802, 5.62, 13.501], [7.814, 0.936, 20.096], [5.259, 6.444, 18.33], [6.896, 4.494, 22.086], [2.717, 0.753, 15.662], [1.555, 4.133, 18.29], [9.076, 2.317, 19.657], [4.368, 0.992, 21.892], [7.218, 6.242, 23.905], [4.408, 9.743, 23.85], [6.182, 9.772, 20.296], [7.774, 4.989, 14.27], [8.363, 0.993, 23.474], [3.412, 3.713, 16.04], [4.408, 6.24, 23.845], [8.368, 7.991, 23.476], [1.651, 7.992, 22.086], [3.114, 4.49, 23.476], [7.215, 2.744, 23.903], [6.898, 7.991, 22.088], [5.778, 2.743, 22.376], [7.217, 9.741, 23.903], [5.436, 3.085, 18.706], [8.237, 5.985, 15.896], [5.779, 9.741, 22.377], [1.16, 2.747, 20.318], [3.738, 10.027, 19.274], [0.529, 2.743, 22.373], [6.551, 4.784, 17.866], [8.366, 4.493, 23.476], [1.643, 0.992, 22.085], [1.088, 0.24, 16.571], [0.531, 6.243, 22.376], [4.208, 4.799, 18.871], [2.585, 4.347, 20.022], [4.373, 7.998, 21.895], [4.405, 2.742, 23.844], [0.741, 2.906, 16.074], [9.157, 1.98, 15.156], [5.804, 5.4, 14.268], [1.481, 8.911, 17.017], [4.839, 1.993, 14.441], [1.81, 4.202, 16.532], [8.464, 6.631, 18.783], [6.382, 7.878, 14.504], [6.785, 1.117, 18.376], [8.239, 5.398, 17.574], [2.276, 7.267, 13.074], [7.539, 3.132, 15.014], [4.71, 6.739, 16.315], [0.348, 1.112, 11.704], [5.359, 9.875, 16.21], [7.964, 10.166, 14.749], [6.298, 9.609, 14.777], [3.29, 7.157, 11.6], [0.68, 4.431, 12.927], [1.641, 5.903, 16.287], [6.312, 2.644, 20.354], [3.716, 7.372, 14.256], [9.818, 8.934, 13.8], [3.864, 2.017, 15.872]]}, "run_times": ["melt and quench of 2 cells with the learned potential PET-MAD, 64 runs (168 atoms): 2,099 to 6,248 s each on 4 vCPUs (AMD EPYC, Intel Xeon).", "r²SCAN relaxation, 127 runs (168 atoms): 336 to 10,335 s each on 16 vCPUs (AMD EPYC, Intel Xeon).", "HSE06 single point, 4 runs (168 atoms): 605 to 1,280 s each on 16 vCPUs (AMD EPYC, Intel Xeon)."]}